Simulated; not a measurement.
{"formula": "BaRh5P2", "space_group": "Immm", "property": "plasma frequency and Fermi velocity", "method": {"name": "r²SCAN", "program": "The DFT code and BoltzTraP2 26.3.1", "known_error": "In our tests on 28 metals, its plasma frequencies missed the measured ones by 13% in the median and were mostly too high, most of all in the magnets Fe and FeSn, at 1.7 and 2.6 times the measured."}, "notes": ["BoltzTraP2 interpolated the bands from 645 irreducible k-points. The sums over the Fermi surface are at 300 K, without spin–orbit coupling. The plasma frequency is Drude's, unscreened. All electrons are taken to have one mean free path λ, which isn't calculated. Correlations that make electrons heavier are left out."], "structure": {"cell": {"a": 3.897, "b": 6.769, "c": 9.943}, "sites": [["Ba", "2a", 0, 0, 0], ["Rh", "2d", 0.5, 0, 0.5], ["Rh", "8l", 0, 0.1961, 0.34], ["P", "4j", 0.5, 0, 0.2721]], "relaxed_in": "r²SCAN", "starting_structure": "a calculated one from the Alexandria database"}, "values": {"plasma_frequency_eV": 3.52, "rms_fermi_velocity_1e5_m_per_s": 4.72, "resistivity_times_mean_free_path_1e-16_ohm_m2": 20.0, "lowest_plasma_frequency_eV": 3.09, "highest_plasma_frequency_eV": 3.92, "resistivity_times_mean_free_path_along_best_axis_1e-16_ohm_m2": 16.3, "resistivity_times_mean_free_path_along_worst_axis_1e-16_ohm_m2": 23.7}, "ground_state": {"method": "r²SCAN", "program": "dft", "energy_above_hull_meV_per_atom": 15, "magnetic_order": "none"}, "notes_on_the_results": {"notes": ["The plasma frequency is 3.92 eV along a, 3.49 along b and 3.09 along c, with a root mean square of 3.52. On their own k-mesh, these sums have 0.35 states per eV and atom at the Fermi level.", "The resistivity times λ is 16.3 × 10⁻¹⁶ Ω m² along a, 21.5 along b and 23.7 along c, with a harmonic mean of 20.0."]}, "run_times": {"this_property": ["r²SCAN single point with band energies (8 atoms, 320 k-points, bands at 98 k-points): 20 s on 4 vCPUs (AMD EPYC).", "r²SCAN single point with band energies, 4 runs (8 atoms, 320 k-points): from 12 s (bands at 268 k-points) to 14 s (bands at 645 k-points) on 16 vCPUs (AMD EPYC), summing to 51 s.", "BoltzTraP2, band interpolation and Boltzmann transport, 3 runs (8 atoms): from 4 s (5 bands, 98 irreducible k-points) to 6 s (6 bands, 645 irreducible k-points) on 4 vCPUs (AMD EPYC), summing to 16 s.", "Together these used 16 vCPU-minutes."]}}